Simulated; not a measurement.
{"formula": "VCu2", "space_group": "I4/mmm", "property": "electric field gradients and quadrupole couplings", "method": {"name": "r²SCAN", "program": "dft", "known_error": "In our tests on 74 crystals, none a known magnet or with a U, 83 quadrupole couplings lay typically 10% from the measured ones, but small ones can be far off, and in four salts with nearly degenerate d orbitals Fe's Mössbauer splittings were mostly 1.6 to 3 times too large."}, "notes": ["The gradients are for atoms at rest. Vzz is the tensor's principal value of largest size. A coupling is the size of eQVzz/h, for the isotope's tabulated quadrupole moment Q (Stone, IAEA, INDC(NDS)-0833, 2021).", "The gradients are those of the magnetic state, whose order, uneven filling of the orbitals or slight distortion can give a site a gradient or an asymmetry that the structure's symmetry forbids. Where it makes a site's atoms differ, the largest is given. An NQR line leaves out the hyperfine field of that order, which would split it.", "The remaining notes are on the crystal's structure and ground state.", "r²SCAN can give a metal moments that are too large, or that the real one lacks, and can choose the wrong order."], "caution": "Some of these results are doubtful; see the notes after them.", "structure": {"cell": {"a": 2.568, "c": 11.167}, "sites": [["V", "2a", 0, 0, 0], ["Cu", "4e", 0, 0, 0.3282]], "relaxed_in": "r²SCAN", "starting_structure": "a calculated one from the Alexandria database"}, "values": {"sites": {"V": {"Vzz_1e21_V_per_m2": 1.17, "asymmetry": 0.16, "isotope": "51V", "quadrupole_coupling_size_MHz": 1.47, "highest_NQR_line_MHz": 0.313}, "Cu": {"Vzz_1e21_V_per_m2": -0.27, "asymmetry": 0.02, "Vzz_axis": "along c", "isotope": "63Cu", "quadrupole_coupling_size_MHz": 1.42, "highest_NQR_line_MHz": 0.709}}}, "ground_state": {"method": "r²SCAN", "program": "dft", "energy_above_hull_meV_per_atom": 58, "magnetic_order": "antiferromagnetic"}, "notes_on_the_results": {"notes": ["At Cu, a coarser mesh of k-points changes the gradient by 9%.", "By Löwdin's projections, Cu's d orbitals hold 9.73 electrons, and dxy + dx²−y² − (dxz + dyz)/2 − dz² is +0.01, with z along the axis of Vzz. These counts move charge from anions to cations, so they compare only between sites with like neighbours, and to about 0.03 electron. A positive imbalance makes Vzz more positive, but uneven p orbitals, which aren't counted, often outweigh it.", "At V, a coarser mesh of k-points may change the gradient by up to a quarter, or by 0.04 × 10²¹ V/m² where it is small.", "The remaining notes are on the crystal's structure and ground state.", "In its magnetic order, a distortion strains the crystal by up to 0.4%, which is averaged out in the structure that is given."]}, "run_times": {"this_property": ["r²SCAN single point with electric field gradients, 2 runs (6 atoms, spin-polarised): 55 s (2,496 k-points) and 1.8 min (5,346 k-points) on 16 vCPUs (Intel Xeon).", "r²SCAN single point (6 atoms, 1,200 k-points, spin-polarised): 2.5 min on 4 vCPUs (Intel Xeon).", "Together these used 53 vCPU-minutes."]}}